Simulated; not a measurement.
{"film": "amorphous In–Zn oxide (In:Zn = 1:1)", "defect": "an oxygen vacancy", "method": "Plane-wave PAW DFT in VASP 6.6.1, with the potentials In_d, Ga_d_GW, Zn, O and H, at 450 eV, in a periodic amorphous cell of about 72 metal atoms, made self-consistent at the one k-point (¼, ¼, ¼). Each run begins with a rough one in PBEsol, which in a charged cell gives a BRMIX warning, as it starts from neutral atoms. Every run is a single point at a structure that r²SCAN relaxed in our DFT code, in a cell that a learned potential had quenched. A defect's structure is a minimum from a search about one site. It needn't be the lowest there, nor its charge the stable one. The cell has one defect for about 100 O, and a uniform background cancels any charge. Its O are matched to the perfect film's by the least movement, which also names any vacant site, and a distance from the defect is from the nearest of that site and its H. r²SCAN and LAK are meta-GGAs, and HSE06 is a screened hybrid. A quadrupole coupling, as NMR sees it, is C_Q = eQV_zz/h, where V_zz is the largest principal value in size of the electric field gradient at the nucleus, with the atoms at rest and no spin. η is that tensor's asymmetry, from 0 to 1, and near 1 the sign of C_Q means little. Q is 2.85783 for ²H, −25.58 for ¹⁷O, 772 for ¹¹⁵In, 107 for ⁷¹Ga and 122 for ⁶⁷Zn, in mb (Pyykkö, Mol. Phys. 116, 1328, 2018), the last good to 8%. The cores are frozen, so their polarisation is left out. The atoms described are any H, any hydroxyl's O, the nearest metal to any H on metal and, where electrons are trapped, the nearby metal or pair of metals whose spheres gain most s electrons in r²SCAN. Beside an H, those must also match the metals that hold the electrons in our DFT code. If that leaves no O or no metal, the most changed one is added, which is that within 4 Å whose 1s level the defect moves most, up or down. In, Ga and Zn count as bonded to O within 2.65, 2.35 and 2.5 Å, and to H within 2.45, 2.2 and 2.25, and H to O within 1.3.", "film's_making": "The film is modelled by 7 cubic, periodic and stoichiometric cells of 162 atoms, with no surface and no hydrogen of their own. A learned potential cooled each from a melt, at 10 K/ps from 1,900 to 700 K, at no pressure. 5 more of this film's cells were dropped for beginning to crystallise. r²SCAN relaxed the cells to zero pressure, though a cube keeps a shear stress of about 1 GPa, and aged them: it put a vacancy (neutral, and +2) or a proton at each O, or a hydride beside each metal atom, relaxed, undid that and relaxed again, and kept any form that was over 0.04 eV lower with no O–O or metal–metal bond. A wider search can still find lower ones. A sputtered or ALD film isn't made so, and its structure may differ.", "known_errors": "Against PySCF's r²SCAN with all electrons in 11 small molecules, the gradients at In, Ga and Zn were on average 10 to 12% too small with the usual potentials, and 2 to 4% with semicore ones, which free the next s and p shells. With either they were about 4% too small at O, and 3% too large at H. In four cells of amorphous InGaZnO₄, semicore potentials raised In's by 10%, Ga's by 9% and Zn's by 4%. No value here is corrected for that. In five defects' cells with the usual potentials, a cutoff of 600 eV or four k-points moved an element's in r²SCAN by under 1% on average. No larger cell was tried, and no second code has repeated a film.", "lab_check": "Against seven measured couplings of Zn, Ga and O in crystalline oxides and hydroxides, r²SCAN's median miss was 20%, which misses our bar of 15%, LAK's 20% and HSE06's 18%. r²SCAN's were 20 to 26% too small at three Ga, 43% at the one Zn, and up to 17% too large at three O. With semicore potentials, which we tried afterwards, its median miss was 18%. We found none at In or H, or in a film.", "series": "Quadrupole couplings: oxygen vacancies in amorphous In–Zn oxide (In:Zn = 1:1)", "cell": {"name": "cell 7, site 108, from a later search", "atoms_with_no_defect": "In36 Zn36 O90", "side_Å": 12.81, "film's_density_g/cm³": 6.32}, "charge": "+2", "metals_about_the_vacant_site_in_the_perfect_film": "In4", "atoms_within_4_Å_of_the_defect_or_described_below,_by_their_numbers_in_this_cell,_xyz_in_Å": "the vacant site: 0.00 0.00 0.00; O 77: -2.42 -0.17 0.14; In 17: -1.85 0.46 -1.76; O 139: 0.51 -2.01 1.59; In 8: -1.61 -1.49 1.59; In 19: 0.32 2.59 0.80; In 35: 2.32 -1.50 0.28; O 147: 1.37 -1.90 -1.65; O 131: -0.12 0.93 -2.73; O 80: 0.35 1.50 2.52; O 74: -1.40 2.67 -0.28; O 119: 1.98 2.48 -0.49; O 151: 3.09 0.33 1.12; O 141: -1.56 -2.02 -2.11; Zn 54: 1.00 -0.60 -3.19; Zn 38: 2.21 1.18 2.87; Zn 69: 2.67 1.69 -2.21; Zn 59: 0.07 -3.23 -2.34", "about_this_form": ["The film doesn't go back once this defect is undone, so its changes include a lasting rearrangement."], "nuclei": [{"nucleus": "¹⁷O of atom 74", "is": "the most changed O within 4 Å", "neighbours_(and_how_many_O_each_metal_has)": "In at 2.04 Å (5 O), In at 2.12 Å (5 O), In at 2.27 Å (6 O)", "from_the_defect_Å": 3.03, "in_the_perfect_film": "In at 2.05 Å (5 O), In at 2.09 Å (5 O), In at 2.21 Å (6 O)", "moved_from_there_Å": 0.38, "in_the_perfect_film_in_r²SCAN": {"C_Q_MHz": 5.17, "η": 0.25}, "C_Q_MHz": {"r²SCAN": 3.23, "LAK": 3.07, "HSE06": 3.39}, "η": {"r²SCAN": 0.68, "LAK": 0.66, "HSE06": 0.69}}, {"nucleus": "¹¹⁵In of atom 19", "is": "the most changed metal within 4 Å", "neighbours": "O at 2.04, 2.04, 2.10, 2.20 and 2.59 Å; nearest metal Zn at 3.00 Å", "from_the_defect_Å": 2.74, "in_the_perfect_film": "O at 2.05, 2.06, 2.10, 2.14 and 2.58 Å; nearest metal Zn at 3.09 Å", "moved_from_there_Å": 0.61, "in_the_perfect_film_in_r²SCAN": {"C_Q_MHz": -156, "η": 0.85}, "C_Q_MHz": {"r²SCAN": 303, "LAK": 299, "HSE06": 321}, "η": {"r²SCAN": 0.46, "LAK": 0.46, "HSE06": 0.46}}], "other_atoms_within_4_Å": {"columns": "the atom (and its neighbours), its distance from the defect in Å, C_Q in MHz in the perfect film in r²SCAN, the same here in r²SCAN, LAK and HSE06, and η here in r²SCAN", "rows": ["O 77 (In3) 2.43 4.26 5.50 5.22 5.75 0.98", "In 17 (5 O, was 6 O) 2.60 -397 -314 -312 -335 0.44", "O 139 (In3Zn) 2.61 2.71 -2.84 -2.57 -3.11 0.39", "In 8 (4 O, was 5 O) 2.71 177 -185 -181 -197 0.30", "In 35 (5 O) 2.78 229 162 160 -171 0.97", "O 147 (InZn3) 2.86 -2.99 -4.10 -3.93 -4.30 0.27", "O 131 (InZn2) 2.89 4.82 4.75 4.32 5.05 0.27", "O 80 (InZn2) 2.96 3.50 -3.33 -3.13 -3.54 0.92", "O 119 (In2Zn2) 3.21 -2.13 -2.51 -2.29 -2.64 0.55", "O 151 (In2Zn2) 3.30 -3.46 -4.08 -3.85 -4.36 0.39", "O 141 (In2Zn2) 3.31 2.05 0.96 0.87 1.01 0.66", "Zn 54 (4 O) 3.39 20.4 18.3 18.8 18.9 0.18", "Zn 38 (4 O) 3.81 24.7 -23.6 -23.8 -24.4 0.69", "Zn 69 (4 O) 3.85 24.7 23.8 24.2 24.4 0.79", "Zn 59 (4 O) 3.99 -18.1 19.1 19.7 19.7 0.92"]}, "run_times": ["r²SCAN ground state, with core levels and field gradients, in VASP, 2 runs (161 to 162 atoms): 630 to 746 s each on 16 vCPUs (AMD EPYC).", "LAK ground state, with core levels and field gradients, in VASP (161 atoms): 807 s on 16 vCPUs (AMD EPYC).", "HSE06 ground state, with core levels and field gradients, in VASP (161 atoms): 2,374 s on 16 vCPUs (AMD EPYC)."]}